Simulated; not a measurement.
{"formula": "EuCdSn", "space_group": "P6_3mc", "property": "surface energy and work function", "of": {"face": "(1 0 -1 1)", "terminations": ["half a plane of Eu, with Cd at 0.13 Å beneath it as cut", "half a plane of Eu, with Cd at 0.49 Å beneath it as cut"]}, "method": {"name": "r²SCAN on a slab", "program": "dft", "known_error": "In our r²SCAN tests on four faces of Fe and Ni, work functions were 0.25 to 1.0 eV too low, and Fe's mean surface energy matched measurement; other magnets' are untested."}, "notes": ["The slab was started in the crystal's magnetic order, and no other was tried at the face.", "The surface stress is rough: in our test on one face of a metal, it went from 0.8 to 1.9 N/m with the mesh and the thickness.", "The moments are sizes, for each element's outermost atoms, however deep those lie. Each is within a sphere whose radius is about 0.4 of its atom's shortest bond, so a change in that bond at the face changes the value by that alone.", "The cut leaves half of one plane on each side, and a face that ends in a whole plane can have very different values.", "The cut breaks 15.8 Eu–Cd (3.26 to 3.69 Å), 11.3 Eu–Sn (3.30 to 3.64 Å), 6.8 Cd–Sn (2.93 to 3.25 Å) and 2.3 Eu–Eu (3.93 Å) bonds per nm², for the two new faces together.", "The slab's two sides differ, so its energy and stress are their means, and any pair of numbers is in the order of the terminations.", "The slab is bare and stoichiometric. A learned potential (PET-OMat) chose its cut and starting positions, from which r²SCAN relaxed it, with its middle held. A reconstruction may have been missed, and no other thickness was tried.", "The values leave out spin–orbit coupling.", "The remaining notes are on the crystal's structure and ground state.", "r²SCAN puts Eu's filled 4f levels too high, which narrows the gap of a compound of divalent Eu or closes it, and its volume can be 5% too small.", "r²SCAN can choose the wrong magnetic order in a metal."], "caution": "Some of these results are doubtful; see the notes after them.", "structure": {"cell": {"a": 4.94, "c": 7.853}, "sites": [["Eu", "2a", 0, 0, 0], ["Cd", "2b", "1/3", "2/3", 0.2022], ["Sn", "2b", "1/3", "2/3", 0.7889]], "relaxed_in": "r²SCAN", "starting_structure": "a calculated one from the Materials Project", "slab": {"atoms": 36, "thickness_A": 11.3, "surface_cell": {"a": 9.28, "b": 9.88, "gamma": 105.4}}}, "values": {"mean_surface_energy_J_per_m2": 0.88, "work_function_eV": [2.93, 2.96], "mean_tensile_surface_stress_averaged_over_directions_N_per_m": 0.7, "outer_atoms_move_out_from_slab_middle_A": [{"Eu": -0.12}, {"Eu": -0.3}], "moment_within_spheres_of_topmost_atoms_μB": [{"Eu": 6.98}, {"Eu": 6.92}], "their_moment_within_spheres_in_the_crystal_μB": [{"Eu": 6.89}, {"Eu": 6.89}]}, "ground_state": {"method": "r²SCAN", "program": "dft", "energy_above_hull_meV_per_atom": 0, "magnetic_order": "ferromagnetic"}, "notes_on_the_results": {"notes": ["Relaxing moves Cd atoms by up to 1.1 Å, so the values are of a face that has rearranged, and may no longer end as it was cut.", "Another cut of this face gives 0.86 J/m², as the mean of its two sides.", "The remaining notes are on the crystal's structure and ground state.", "Spin–orbit coupling takes the ground state's density of states at the Fermi level from 0.14 to 0.38 per eV per atom."]}, "run_times": {"this_property": ["The learned potential PET-OMat, first guess at the structure, which DFT may not use (6 atoms): 8 s on 4 vCPUs (AMD EPYC).", "The learned potential PET-OMat, screening and relaxations of candidate slabs, 3 runs (at most 96 atoms): from 32 s (1 face) to 5.7 min (12 faces) on 16 vCPUs, summing to 7.4 min.", "r²SCAN relaxation in a fixed cell, 5 runs (spin-polarised, cell with vacuum): from 31 s (12 atoms, 64 k-points, 4 steps) to 8.3 min (36 atoms, 16 k-points, 7 steps) on 16 vCPUs (AMD EPYC), summing to 14 min.", "r²SCAN single point, 7 runs (spin-polarised): from 27 s (12 atoms, 121 k-points, cell with vacuum) to 6.7 min (36 atoms, 36 k-points, cell with vacuum) on 16 vCPUs (AMD EPYC), summing to 17 min.", "r²SCAN single point, 2 runs (6 atoms, spin-polarised): 47 s (1,089 k-points) and 4.0 min (1,232 k-points) on 4 vCPUs (AMD EPYC).", "Together these used 11 vCPU-hours.", "These runs were for 5 cuts of its faces together."]}}